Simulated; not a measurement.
{"formula": "CuZn2F8", "space_group": "C2/m", "property": "Bader charges", "method": {"name": "r²SCAN, with Bader's analysis of the density", "program": "our DFT code", "known_error": "In our tests on over 100 crystals, our DFT code's and VASP's mean charges of an element differed by 0.01 e in the median, and by about 0.3 e at most, in perchlorates, where our DFT code's match a calculation with all the electrons."}, "notes": ["Sites are numbered by element in the order of the structure's list, and are given only where an element's atoms differ by 0.05 e or more.", "A Bader charge is not an oxidation state: in a salt it's usually smaller, and in an alloy it also counts how the atoms share the space.", "Our own script averages the atoms' charges, and gives any maximum of the density on a bond between two like atoms of a non-metal or metalloid to those atoms.", "Electrons between the atoms, as in an electride, count as an atom's unless the density has a maximum there.", "The remaining notes are on the crystal's structure and ground state.", "Without a U, r²SCAN can turn an insulating oxide or halide with moments into a metal.", "r²SCAN can give a metal moments that are too large, or that the real one lacks, and can choose the wrong order."], "caution": "The crystal's structure or ground state is in some doubt; see the notes after the results.", "values": {"mean_charges_e": {"Cu": 1.81, "Zn": 1.64, "F": -0.64}, "charges_of_unlike_sites_e": {"F1": -0.61, "F2": -0.71, "F3": -0.61}, "mean_basin_volumes_Å3": {"Cu": 6.7, "Zn": 8.2, "F": 12.5}}, "structure": {"cell": {"a": 8.801, "b": 6.475, "c": 4.318, "beta": 90.92}, "sites": [["Cu", "2a", 0, 0, 0], ["Zn", "4i", 0.3754, 0, 0.7455], ["F", "4i", 0.1607, 0, 0.7293], ["F", "4i", 0.4034, 0, 0.26], ["F", "8j", 0.1077, 0.203, 0.2173]], "relaxed_in": "r²SCAN", "starting_structure": "a calculated one from the Alexandria database"}, "ground_state": {"method": "r²SCAN", "program": "our DFT code", "energy_above_hull_meV_per_atom": 71, "magnetic_order": "ferromagnetic", "kind_of_order_is_decided_in_this_method": false}, "notes_on_the_results": {"notes": ["The remaining notes are on the crystal's structure and ground state.", "The magnetic order is undecided, since the lowest states are too close to rank with confidence.", "The ground state's Fermi level lies about 0.4 eV below a gap of about 0.7 eV, with 1 hole between them for every 11 atoms."]}, "run_times": {"this_property": ["Our DFT code, r²SCAN single point with Bader charges (11 atoms, 720 k-points, spin-polarised): 56 s on 16 vCPUs (AMD EPYC)."]}}